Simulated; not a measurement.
{"formula": "Fe2Co8Ni", "space_group": "C2/m", "property": "orbital make-up of the electronic states", "method": {"name": "r²SCAN, with Löwdin's projections of the states", "program": "our DFT code", "known_error": "In our tests on 61 crystals, our DFT code and VASP agreed within 0.05 eV on a centre and 1 point on a share nine times in ten, but another choice of orbitals often changes a share by 10 to 60% of itself, and typically moves a centre by 0.1 eV, or by 0.3 for an early metal's d and 0.7 for a metal's p."}, "notes": ["Our DFT code projects the states on free atoms' orbitals, made orthogonal by Löwdin's method, and our own script averages over energy, so counts and shares are approximate.", "A shell's centre is the mean energy of the middle 80% of its filled states, over all its element's atoms, and its marks are the means around their 10% and 90% points. Its count includes its share of the bonds, so a formally empty shell has one too.", "Energies are from the Fermi level, and states are counted down to −12 eV. A shell may have gaps between its marks, so its centre is a mean and needn't be a level. Weight in a distant band can pull a mark far out, and the centre too.", "Densities of states are of both spins, and are converged to about 5%, except beside narrow peaks and in dips. Those at the Fermi level are averaged over about 0.1 eV, so beside a steep edge they take in its tail.", "The rest of the states lies in shells that aren't named, such as most elements' outer s, or in no orbital, as between the atoms. Most metals' empty p shells aren't projected on, so their neighbours' counts and shares take in part of that weight.", "The remaining notes are on the crystal's structure and ground state.", "r²SCAN puts the magnetic metals Cr, Fe and Co too low in energy beside many of their compounds, so one that has been made can seem unstable, most of all where that element is among its competing phases.", "r²SCAN can give a metal moments that are too large, or that the real one lacks, and can choose the wrong order."], "values": {"filled_shells": {"Fe 3d": {"electrons_per_atom": 6.7, "centre_eV": -2.97, "lower_mark_eV": -5.1, "upper_mark_eV": -1.0}, "Co 3d": {"electrons_per_atom": 7.8, "centre_eV": -2.88, "lower_mark_eV": -5.0, "upper_mark_eV": -1.0}, "Ni 3d": {"electrons_per_atom": 8.8, "centre_eV": -2.5, "lower_mark_eV": -4.5, "upper_mark_eV": -1.0}}, "states_at_the_fermi_level_per_eV_per_atom": 0.65, "mean_states_per_eV_per_atom_in_ranges_from_the_fermi_level": {"−1.5 to 0 eV": 1.01, "−0.3 to 0 eV": 0.71, "0 to 0.3 eV": 0.81, "0 to 1.5 eV": 1.04}, "shares_at_the_fermi_level_percent": {"Co 3d": 65, "Fe 3d": 13, "Ni 3d": 8, "the rest": 15}, "states_at_the_fermi_level_per_eV_per_atom_of_its_element": {"Fe 3d": 0.45, "Co 3d": 0.58, "Ni 3d": 0.57}}, "structure": {"cell": {"a": 16.391, "b": 2.49, "c": 6.116, "beta": 104.59}, "sites": [["Fe", "4i", 0.2756, 0, 0.1926], ["Co", "4i", 0.0869, 0, 0.718], ["Co", "4i", 0.1801, 0, 0.4397], ["Co", "4i", 0.3663, 0, 0.9201], ["Co", "4i", 0.4533, 0, 0.6405], ["Ni", "2a", 0, 0, 0]], "relaxed_in": "r²SCAN", "starting_structure": "a calculated one from the Alexandria database"}, "ground_state": {"method": "r²SCAN", "program": "our DFT code", "energy_above_hull_meV_per_atom": 93, "magnetic_order": "ferromagnetic"}, "notes_on_the_results": {"notes": ["Within 1.5 eV of the Fermi level the density of states, per eV and atom and averaged over about 0.1 eV, is highest (2.16) at the lower end of that range. Within 1.5 eV of the Fermi level it is lowest (0.65) at −0.05 eV."]}, "run_times": {"this_property": ["Our DFT code, r²SCAN single point with density of states (11 atoms, 1,176 k-points, 8,019-point k-mesh for the density of states, spin-polarised): 8.8 min on 16 vCPUs (Intel Xeon)."]}}